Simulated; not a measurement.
{"subject": "Segregation of Cu in place of Mo to the coincidence interface of tetragonal MoSi2(110) with Ti(0001)", "series": ["Guests in place of Mo at the coincidence interface of tetragonal MoSi2(110) with Ti(0001), in which the guest changes", "Cu in place of Mo at the interfaces of MoSi2 (C11b), in which the other material or the faces that meet changes"], "method": "Plane-wave PAW r²SCAN in our DFT code, at a cutoff of 450 eV, with no spin–orbit coupling, zero-point energy or entropy. The periodic cell has 108 sites and one guest for every 0.71 nm² of the interface, 9.0 Å from its images. Its size is fixed, and its second interface, whose atoms are held, is 13.5 Å away across the MoSi2. The learned potential PET-MAD proposed forms at the interface from 36 starts. r²SCAN relaxed 4 of those forms, mostly the likeliest to be lowest. The perfect crystal, in a cell of 81 sites, was searched likewise. Throughout, the perfect crystal included, the guest replaces one Mo atom. It may prefer another sort of site, which isn't compared here. A guest beside a vacancy wasn't tried, and a large one may lie lower there. Nor was it tried on the sites of the Ti or inside that, where it may lie lower. Relaxations ran to 0.015 eV/Å, looser than the program's default, on 6 k-points with a Gaussian smearing of 0.25 eV. Each energy is a single point on 35 k-points, at a smearing of 0.15 eV, with a search for lower electronic states, extrapolated to no smearing. In those the program solves a few k-points and interpolates to the rest, which isn't its default, and the search's trials take a coarser mesh. The other cells' meshes are about as dense. The other methods are such single points on r²SCAN's lowest structures, scaled to their own volume of MoSi2: PBEsol (360 eV, lengths × 0.9978) and RPBE (360 eV, lengths × 1.0101). Neighbours are an element's atoms up to 1.25 times as far as its nearest. A Bader charge is left out where the program warned that the basins are ill-defined. A segregation energy is a form's energy less that of the guest's lowest form in the perfect crystal, so a negative one means that the interface binds it. The perfect crystal's lowest form was also relaxed in r²SCAN in a cell of 432 sites. That changes its lowest energy by -0.04 eV in r²SCAN, -0.04 eV in PBEsol and -0.03 eV in RPBE, and the segregation energies count from there. Whether the guest would dissolve or precipitate isn't tested.", "known_errors": "In our tests on 6 cases at interfaces, twice the area moved the lowest segregation energy by 0.04 eV on average (8% of the mean size, and at most 0.11 eV), and the change in the work of separation by 0.07 eV on average (8% of the mean size, and at most 0.18 eV). Harder searches on other potentials found a form over 0.05 eV lower, in the bulk or at the interface, in none of 20 random cases, and on the faces in 4 of 20. None of those tests had a compound wire or SiO2. In MoSi2 and WSi2 a defect's energy can converge slowly with the cell's size. So a weak binding's sign may differ at a lower coverage. ", "lab_check": "Too few measurements could be compared to pass or fail our segregation energies at interfaces. Against the only one, a loosely measured enthalpy at Al's interface with Al₂O₃, r²SCAN bound the guest too weakly, by 57% of the measured size.", "clean_interface": {"method": "r²SCAN", "surface_cells_of_wire_and_partner": [4, 9], "angle_between_their_shortest_lattice_vectors_deg": 0.1, "wire_strain_percent": 0, "partner_principal_strains_percent": [2.8, 2.5], "wire_thickness_A": 13.5, "partner_thickness_A": 9.2, "wire_atoms_in_a_full_layer": 12, "wire_atoms_added_at_the_interface": 0, "wires_outer_layers": [{"atoms": 12, "spacing_from_the_partners_first_layer_A": 2.31}], "pairs_across_the_interface": {"Mo-Ti": {"shortest_A": 2.55, "within_3.77_A": {"pairs_per_nm2": 26.8, "mean_A": 3.3}}, "Si-Ti": {"shortest_A": 2.43, "within_3.25_A": {"pairs_per_nm2": 24.0, "mean_A": 2.73}}}, "work_of_separation_J_m2": 3.98, "work_of_parting_one_layer_within_the_wire_J_m2": 3.75, "found_by": "learned potentials' searches over translations and the number of the wire's formula units, with the lowest forms relaxed in r²SCAN. The orientation and termination were chosen, and the interface was kept sharp."}, "in_the_perfect_crystal": [{"form": "in place of Mo", "r²SCAN": {"site_without_the_guest": {"neighbours": "10 Si at a mean 2.60 Å and 4 Mo at a mean 3.20 Å", "Voronoi_volume_A3": 13.3}, "guest_to_neighbours_A": {"Si": [2.61, 2.61, 2.62, 2.62, 2.62, 2.62, 2.62, 2.62, 2.65, 2.65], "Mo": [3.22, 3.22, 3.23, 3.23]}, "guest_Voronoi_volume_A3": 13.6, "largest_move_of_the_host_A": 0.03, "guest_Bader_charge_e": 0.01, "guest_Hirshfeld_moment_muB": 0.0}, "PBEsol": {"guest_Hirshfeld_moment_muB": 0.0}, "RPBE": {"guest_Hirshfeld_moment_muB": 0.0}}], "at_the_interface": [{"form": "in place of Mo, 1.1 Å from the plane (the roomiest site)", "such_places_per_nm2": 1.41, "r²SCAN": {"site_without_the_guest": {"neighbours": "1 Ti at a mean 2.55 Å, 8 Si at a mean 2.65 Å and 2 Mo at a mean 3.22 Å", "Voronoi_volume_A3": 14.7}, "guest_off_that_site_A": 0.46, "guest_to_neighbours_A": {"Si": [2.33, 2.34, 2.7, 2.7, 2.74, 2.74, 2.9], "Ti": [2.5], "Mo": [2.9, 2.9]}, "guest_Voronoi_volume_A3": 13.8, "largest_move_of_the_host_A": 0.51, "guest_Bader_charge_e": -0.45, "guest_Hirshfeld_moment_muB": 0.0, "segregation_energy_eV": -2.61}, "PBEsol": {"guest_Hirshfeld_moment_muB": 0.0}, "RPBE": {"guest_Hirshfeld_moment_muB": 0.0}}, {"form": "in place of Mo, 1.2 Å from the plane", "such_places_per_nm2": 2.82, "r²SCAN": {"site_without_the_guest": {"neighbours": "8 Si at a mean 2.59 Å, 4 Ti at a mean 3.13 Å and 2 Mo at a mean 3.19 Å", "Voronoi_volume_A3": 14.0}, "guest_to_neighbours_A": {"Si": [2.49, 2.51, 2.56, 2.6, 2.62, 2.68, 2.68, 2.72], "Ti": [2.91, 2.94, 3.49], "Mo": [3.1, 3.11]}, "guest_Voronoi_volume_A3": 14.4, "largest_move_of_the_host_A": 0.2, "guest_Hirshfeld_moment_muB": 0.0, "segregation_energy_eV": -1.6}}, {"form": "in place of Mo, 1.2 Å from the plane", "such_places_per_nm2": 1.41, "r²SCAN": {"site_without_the_guest": {"neighbours": "8 Si at a mean 2.58 Å, 4 Ti at a mean 3.15 Å and 2 Mo at a mean 3.13 Å", "Voronoi_volume_A3": 14.0}, "guest_to_neighbours_A": {"Si": [2.53, 2.54, 2.61, 2.61, 2.61, 2.61, 2.65, 2.65], "Mo": [3.0, 3.0], "Ti": [3.01, 3.01, 3.52, 3.52]}, "guest_Voronoi_volume_A3": 14.5, "largest_move_of_the_host_A": 0.07, "guest_Hirshfeld_moment_muB": 0.0, "segregation_energy_eV": -1.29}}, {"form": "in place of Mo, 3.5 Å from the plane (the tightest site)", "such_places_per_nm2": 1.41, "r²SCAN": {"site_without_the_guest": {"neighbours": "10 Si at a mean 2.60 Å and 4 Mo at a mean 3.19 Å", "Voronoi_volume_A3": 13.1}, "guest_to_neighbours_A": {"Si": [2.4, 2.4, 2.47, 2.58, 2.59, 2.6, 2.69, 2.69, 2.8], "Mo": [3.02, 3.03, 3.35, 3.35]}, "guest_Voronoi_volume_A3": 13.2, "largest_move_of_the_host_A": 0.23, "guest_Bader_charge_e": -0.09, "guest_Hirshfeld_moment_muB": 0.0, "segregation_energy_eV": -0.34}}], "lowest_form": {"segregation_energy_eV": {"r²SCAN": -2.61, "PBEsol": -2.42, "RPBE": -2.28}, "agreement": "The methods agree on the sign. In r²SCAN, PBEsol and RPBE the interface binds the guest. They span 0.33 eV, or 13% of the largest.", "second_code": "On the same structures and the relaxations' k-points, VASP's r²SCAN differs from our DFT code's by +0.003 eV, or 0.1% of the value."}, "cohesion": {"method": "The cell is parted between its two materials by 13 Å of vacuum, with a dipole correction, and relaxed. The change in the work of separation is the guest's energy on the faces less that in its lowest form at the interface (Rice and Wang's measure), so a positive one strengthens it and a negative one embrittles it. This is ideal brittle parting, with no plasticity, and it matters only as far as the guest gathers there. r²SCAN relaxed 4 of the potential's forms on the faces. The two materials stay joined at the cell's second interface.", "lab_check": "This sort missed its lab check, of the sign of a guest's effect on adhesion. With the guest in the lowest form that counted on either face, r²SCAN (in some cases r²SCAN+rVV10) had the right sign in 12 of 13 cases where it lowers a measured adhesion, and in 6 of 11 where it raises one (3 of 11 before we found values on oxides' faces unsound, and stopped counting them). With the guest kept on the wire's face those were 9 of 13 and 9 of 11. Most of the measurements are loose, and a bare face can be far more reactive than a real one.", "doubts": ["Some of these results are doubtful; see the notes after them."], "with_the_guest_on_the_face_of_the_wire": {"form": "in place of Mo, 0.3 Å beneath the outermost plane of the face of MoSi2", "r²SCAN": {"site_without_the_guest": {"neighbours": "8 Si at a mean 2.59 Å and 2 Mo at a mean 3.15 Å"}, "guest_to_neighbours_A": {"Si": [2.4, 2.4, 2.64, 2.64, 2.65, 2.65, 2.66, 2.66], "Mo": [2.98, 2.98]}, "largest_move_of_the_host_A": 0.09, "guest_Bader_charge_e": -0.21, "guest_Hirshfeld_moment_muB": 0.0, "change_in_work_function_eV": 0.3, "segregation_energy_eV": -3.03}, "PBEsol": {"guest_Hirshfeld_moment_muB": 0.0}, "RPBE": {"guest_Hirshfeld_moment_muB": 0.0}, "change_in_work_of_separation_eV_per_guest": {"r²SCAN": -0.42, "PBEsol": -0.47, "RPBE": -0.42}, "at_this_coverage": {"r²SCAN": {"J_m2": -0.1, "percent_of_the_clean_work": -2.4}}, "agreement": "The methods agree on the sign. In r²SCAN, PBEsol and RPBE it lowers the work of separation of the interface. They span 0.05 eV, or 11% of the largest."}, "with_the_guest_on_the_face_of_the_other_material": {"form": "1.8 Å beyond the outermost plane of the face of Ti, with one Mo site left empty on the other face", "r²SCAN": {"site_without_the_guest": {"neighbours": "8 Si at a mean 2.59 Å and 2 Mo at a mean 3.15 Å"}, "guest_to_neighbours_A": {"Ti": [2.48, 2.56, 2.61]}, "largest_move_of_the_host_A": 0.16, "guest_Hirshfeld_moment_muB": 0.21, "change_in_work_function_eV": -0.02, "segregation_energy_eV": -1.36}, "PBEsol": {"guest_Hirshfeld_moment_muB": 0.04}, "RPBE": {"guest_Hirshfeld_moment_muB": 0.13}, "change_in_work_of_separation_eV_per_guest": {"r²SCAN": 1.25, "PBEsol": 1.08, "RPBE": 0.76}, "at_this_coverage": {"r²SCAN": {"J_m2": 0.28, "percent_of_the_clean_work": 7.1}}, "agreement": "The methods agree on the sign. In r²SCAN, PBEsol and RPBE it raises the work of this parting, which isn't the easiest. They span 0.49 eV, or 39% of the largest."}, "notes_on_the_results": {"doubts": ["In r²SCAN, PBEsol and RPBE, on the faces, the cell without the guest is magnetic, and the guest can change its moments.", "The clean MoSi2 parts more easily within itself, so this isn't where the joint would break, and its own atoms may also gain by staying on the other face."]}}, "structure": {"about": "The lowest form at the interface, relaxed in r²SCAN, in Å, from the guest outwards. The interface is normal to z.", "cell": [[9.035, 0.0, 0.0], [4.496, 7.837, 0.0], [-0.394, -0.228, 22.774]], "atoms": "Cu 0.00 0.00 0.00; Si -1.12 -0.65 -1.94; Si 1.14 0.66 -1.93; Ti -0.01 0.00 2.50; Si 0.04 -2.62 0.64; Si -2.25 1.34 0.64; Si 2.30 -1.35 0.64; Si -0.02 2.67 0.64; Si -2.43 -1.41 0.72; Mo 1.14 -1.94 -1.83; Mo -1.12 1.95 -1.83; Si 2.48 1.43 0.74; Si -1.11 -3.25 -1.80; Si -3.37 0.65 -1.80; Si 3.39 -0.64 -1.80; Si 1.13 3.26 -1.80; Ti 2.97 -0.03 2.83; Ti 1.45 2.59 2.83; Ti -1.46 -2.60 2.82; Ti -2.98 0.02 2.82; Mo 0.01 0.01 -4.12; Ti 1.52 -2.60 2.84; Ti -1.50 2.61 2.84; Mo -3.33 -1.93 -1.86; Mo 3.35 1.94 -1.86; Mo -2.23 -3.91 0.39; Mo -4.50 0.01 0.39; Si 0.02 -2.60 -4.10; Si -2.24 1.31 -4.10; Si 2.26 -1.30 -4.10; Si 0.00 2.61 -4.10; Si -2.26 -1.31 -4.14; Si 2.28 1.32 -4.15; Ti 1.37 -0.83 4.98; Ti -0.04 1.60 4.98; Si -4.55 -2.63 0.14; Ti -1.44 -0.84 5.00; Si 4.57 2.65 0.14; Ti -4.44 -2.57 2.58; Ti 4.50 2.61 2.59; Mo 4.53 0.00 -4.11; Mo 2.26 3.93 -4.11; Ti 3.09 1.79 4.97; Ti 0.01 -3.57 5.00; Ti -3.09 1.79 5.00; Si -1.10 -0.64 -6.38; Si 1.14 0.66 -6.39; Si -4.48 -2.60 -4.10; Si 4.49 2.60 -4.12; Mo 1.14 -1.96 -6.37; Mo -1.13 1.97 -6.37; Ti -3.09 -3.42 4.99; Ti -4.51 -0.97 4.99; Si -5.66 -3.28 -1.90; Si 5.67 3.29 -1.90; Si -1.12 -3.28 -6.39; Si -3.40 0.66 -6.39; Si 3.41 -0.63 -6.39; Si 1.15 3.27 -6.39; Ti -0.04 -0.02 7.34; Mo -3.38 -1.95 -6.36; Mo 3.39 1.96 -6.39; Ti 3.00 -0.03 7.20; Ti 1.47 2.62 7.20; Mo -6.76 -3.91 0.36; Ti -2.98 -0.01 7.31; Ti -1.49 -2.58 7.31; Ti 1.57 -2.64 7.32; Ti -1.51 2.67 7.32; Ti -5.92 -3.43 5.01; Mo 0.03 0.02 -8.60; Mo 6.77 3.92 -4.11; Ti 4.55 2.63 7.26; Si -2.28 -1.32 -8.58; Ti -4.56 -2.64 7.33; Si 2.27 -1.30 -8.66; Si 0.00 2.61 -8.66; Si 0.02 -2.61 -8.66; Si -2.26 1.32 -8.66; Si -5.65 -3.27 -6.37; Si 5.64 3.27 -6.38; Si 2.28 1.32 -8.74; Ti 1.55 -0.83 9.55; Ti 0.05 1.76 9.55; Mo 4.52 0.01 -8.66; Mo 2.26 3.92 -8.66; Ti -1.53 -0.88 9.72; Ti 3.00 1.74 9.26; Si -4.47 -2.59 -8.58; Si 4.50 2.61 -8.74; Ti 0.00 -3.53 9.56; Ti -3.07 1.76 9.56; Ti -3.01 -3.54 9.50; Ti -4.57 -0.85 9.50; Si -1.14 -0.66 -10.62; Mo 1.13 -1.95 -10.85; Mo -1.13 1.96 -10.85; Si 1.07 0.62 -11.02; Mo -3.37 -1.95 -10.83; Si -1.14 -3.21 -11.04; Si -3.35 0.60 -11.04; Si 3.42 -0.72 -11.04; Si 1.07 3.33 -11.04; Mo 6.75 3.91 -8.60; Mo 3.39 1.96 -10.96; Ti -6.02 -3.49 9.73; Si -5.61 -3.25 -10.62; Si 5.71 3.31 -11.02"}, "run_times": ["relaxations with the learned potential PET-MAD, which propose the guest's sites, 3 runs (81 to 108 atoms): 52 to 116 s each on 16 vCPUs (AMD EPYC, Intel Xeon).", "r²SCAN relaxation in our DFT code, 9 runs (81 to 108 atoms): 65 to 705 s each on 8 vCPUs (AMD EPYC, Intel Xeon).", "r²SCAN single point, with a search for lower electronic states, in our DFT code, 9 runs (81 to 108 atoms): 231 to 2,831 s each on 8 vCPUs (AMD EPYC, Intel Xeon).", "PBEsol stresses of the perfect crystal, for its lattice, in our DFT code (3 atoms): 20 s on 16 vCPUs (AMD EPYC).", "PBEsol single point, with a search for lower electronic states, in our DFT code, 6 runs (81 to 108 atoms): 82 to 458 s each on 8 vCPUs (AMD EPYC, AMD EPYC 9755).", "RPBE stresses of the perfect crystal, for its lattice, in our DFT code (3 atoms): 19 s on 16 vCPUs (AMD EPYC).", "RPBE single point, with a search for lower electronic states, in our DFT code, 6 runs (81 to 108 atoms): 97 to 494 s each on 8 vCPUs (AMD EPYC, AMD EPYC 9755).", "r²SCAN relaxation in our DFT code, in which at least one calculation stopped for want of memory, 6 runs: 247 to 521 s each on 8 vCPUs (AMD EPYC, AMD EPYC 9755, Intel Xeon 6975P-C).", "r²SCAN relaxation in our DFT code (108 atoms): 30 s on one H200.", "r²SCAN relaxation in our DFT code, 6 runs (108 to 432 atoms): 20 to 52 s each on one H100.", "r²SCAN single point, with a search for lower electronic states, in our DFT code (108 atoms): 89 s on one H200.", "r²SCAN single point, with a search for lower electronic states, in our DFT code, 4 runs (108 to 432 atoms): 64 to 116 s each on one H100.", "PBEsol single point, with a search for lower electronic states, in our DFT code, 5 runs (108 to 432 atoms): 31 to 81 s each on one H100.", "RPBE single point, with a search for lower electronic states, in our DFT code, 5 runs (108 to 432 atoms): 32 to 50 s each on one H100.", "rev-vdW-DF2 stresses of the perfect crystal, for its lattice, in our DFT code (3 atoms): 36 s on 16 vCPUs (Intel Xeon).", "rev-vdW-DF2 single point, with a search for lower electronic states, in our DFT code, 2 runs (81 atoms): 104 to 126 s each on 8 vCPUs (AMD EPYC).", "rev-vdW-DF2 single point, with a search for lower electronic states, in our DFT code, 2 runs (432 atoms): 35 to 36 s each on one H100."]}